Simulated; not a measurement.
{"formula": "Pt2SnS6", "space_group": "C2/m", "property": "point defect", "of": {"defect": "interstitial Pt"}, "method": {"name": "DD-RSH-CAM supercell at one k-point, with the atoms held where r²SCAN+rVV10 left them after a search in PBEsol, and corrected for its size", "program": "VASP 6.6.1, with our DFT code for the band gap and the permittivities, and pydefect 0.10.1 for the correction"}, "notes": ["Charges from +4 to −2 were calculated, in a supercell of 54 atoms whose images lie 10.7 Å apart. There, at one mean-value k-point, away from Γ, VASP relaxed 26 defect structures with PBEsol, and then, with r²SCAN+rVV10, the best at each charge that the defect held. A relaxation stops, often at its first step in the second functional, once it is predicted to gain under 4 meV more in the first or 8 meV in the second, and that gain is counted. One that runs out of steps may have up to 50 meV left. The size correction (after Kumagai and Oba) uses a static permittivity of 6.4 to 16.0 by axis.", "Each charge's spin was chosen at a k-point that splits degenerate levels, and in PBEsol unless another came close there, so a higher one may be the true one. Only its likeliest places were calculated, so a lower one may have been missed. Only the nearest neighbours are listed, so longer bonds may be left out.", "The remaining notes are on the crystal's structure and ground state.", "The gap in r²SCAN+rVV10 is typically 20 to 30% too narrow, by our tests."], "caution": "Some of these results are doubtful; see the notes after them.", "values": {"host_band_gap_eV": 1.99, "stable_charges": [2, 1, 0], "further_charges_may_be_stable": true, "transition_levels": [{"charges": "+2/+1", "above_valence_band_eV": 0.93, "below_conduction_band_eV": 1.06}, {"charges": "+1/0", "above_valence_band_eV": 1.14, "below_conduction_band_eV": 0.86}]}, "structure": {"cell": {"a": 11.417, "b": 3.579, "c": 9.937, "beta": 113.78}, "sites": [["Pt", "4i", 0.3312, 0, 0.6641], ["Sn", "2a", 0, 0, 0], ["S", "4i", 0.0165, 0, 0.2647], ["S", "4i", 0.3206, 0, 0.42], ["S", "4i", 0.3257, 0, 0.9016]], "relaxed_in": "r²SCAN+rVV10", "starting_structure": "a calculated one from the Alexandria database"}, "ground_state": {"method": "r²SCAN+rVV10", "program": "our DFT code", "energy_above_hull_meV_per_atom": 0, "magnetic_order": "none"}, "notes_on_the_results": {"notes": ["VASP then ran DD-RSH-CAM on six of the defect's structures and on the perfect cell, with the atoms held. Those are the states that were stable in r²SCAN or might become so, with any other spin that lay lowest in PBEsol but that neither of the two could hold, and the hybrid hasn't tested any other charge. The valence-band top is the perfect cell's highest level, moved by r²SCAN's step from its k-point to the true top, and the gap of 2.0 eV is DD-RSH-CAM's by our DFT code. These values leave out spin–orbit coupling, which widens the ground state's gap by 0.02 eV. DD-RSH-CAM's share of exact exchange falls from 100% at short range to 10% at long range, which is the inverse of the crystal's electronic permittivity, and is half way between at 0.4 Å. Where a band edge is made of d levels whose shell isn't full, DD-RSH-CAM's gap can be far too wide: by 1 to 3 eV in the monoxides from MnO to NiO (Liu et al., 2020, J. Phys.: Condens. Matter 32, 015502). In our tests it is 0.7 eV too wide in TiO₂, whose shell is empty, and in LiCoO₂, whose cobalt has no moment, it is 6.5 eV where HSE06 gives 4.2.", "A carrier is widely spread in the hybrid. In so small a cell its exchange with itself and the size correction then make its level too deep, so that isn't settled.", "A charge of −1 isn't counted, since its last carriers are probably the band's own, which only so small a cell holds near the defect.", "As the Fermi level rises through the gap, the defect's charge seems to go from +2 to +1, then 0, then −1. (+2/+1) lies 0.93 eV above the valence-band top and 1.06 eV below the conduction-band bottom. (+1/0) lies 1.14 eV above the valence-band top and 0.86 eV below the conduction-band bottom. (0/−1) isn't settled, and came out 1.84 eV above the valence-band top and 0.15 eV below the conduction-band bottom.", "Counting from the valence-band top, the study from r²SCAN+rVV10's energies, in HSE06's gap of 1.9 eV, has (+2/0) at 0.97 eV. That puts (+2/0) 0.96 eV below HSE06's conduction-band bottom.", "At a charge of +2, it has 6 S at 2.37 to 2.42 Å, and one Sn atom has moved 3.5 Å away from it. At a charge of +1, with one unpaired electron and 50% of the atoms' spin on one Pt and one S, it has 6 S at 2.38 to 2.78 Å. At a charge of 0, it has 6 S at 2.36 to 2.61 Å. At a charge of −1, with one unpaired electron and 63% of the atoms' spin on three Pt and two S, it has 6 S at 2.36 to 2.55 Å.", "At a charge of −1 a carrier has a wide orbital, which in so small a cell gains up to 0.19 eV too much by exchange with itself, so it may be bound that much less.", "Where Pt has a partly filled d or f shell, its levels are less sure, since its structures and spins come from semilocal functionals, and a hybrid too can misplace such a shell. At charges of +4, +2 and 0, six of the structures began with this Pt exchanged with a nearby Sn. Low-lying results were relaxed at neighbouring charges too. The promising ones were relaxed with r²SCAN+rVV10 too, and were to count only where they lay over 0.05 eV below the best other structure. In VASP's runs with r²SCAN+rVV10, those led to a lower structure than the rest of the search did, by 0.24 eV at +2. At +2 the hybrid was run both on the best of those structures and on the best other one, and took the lower by its own energies. At +2 this Pt has taken the place of one Sn, and lies 0.17 Å from that site. So the defect is there really Pt on Sn's site, with an interstitial Sn 3.64 Å away. At +2 that Sn has 6 S at 2.62 to 2.74 Å. No barrier between the forms was calculated, so a higher one may persist, with other levels. Not every stable charge has that form, and a level between two forms holds only in equilibrium, since the atoms have to change places. At +2 a structure with this Pt on Sn's site and one with it as an ordinary interstitial are about equally low, so which of them the defect takes is uncertain. Once this Pt has the site of one Sn, and that atom lies about 3.9 Å away or more, the two are taken as separate defects, and aren't counted here. Those may together cost less.", "The charge +1 is stable by only 0.10 eV, which is within this method's error, so it may not be stable at all."], "on_the_method": {"known_error": "This sort of defect wasn't checked systematically, but donors' levels deeper than 0.1 eV were 0.4 eV from measured ones on average, and anion vacancies' 0.2 eV."}}, "run_times": {"this_property": ["Our DFT code, r²SCAN DFPT permittivity and Born charges with their ground state (9 atoms, 120 k-points, further k-points of its own for the field's response): 32 s on 16 vCPUs (AMD EPYC).", "Our DFT code, RPA@r²SCAN dielectric matrix at one q-point with its ground state (9 atoms, 3 k-points, 775 empty bands, 150 eV screening cutoff): 12 s on 16 vCPUs (Intel Xeon).", "Our DFT code, DD-RSH-CAM single point (9 atoms, 120 k-points): 1.8 min on 16 vCPUs (Intel Xeon).", "Our DFT code, DD-RSH-CAM's screened stand-in single point with band energies (9 atoms, 120 k-points, bands at 9 k-points): 3.4 min on 16 vCPUs (Intel Xeon).", "Our DFT code, r²SCAN single point, 2 runs (9 atoms): 9 s (54 k-points) and 17 s (240 k-points) on 4 vCPUs (AMD EPYC).", "Our DFT code, r²SCAN single point with band energies, 4 runs (9 atoms, 54 k-points): from 10 s (bands at 15 k-points) to 17 s (bands at 103 k-points) on 4 vCPUs (AMD EPYC), summing to 50 s.", "Our DFT code, HSE06 single point with band energies (9 atoms, 120 k-points, bands at 8 k-points): 2.9 min on 16 vCPUs (Intel Xeon).", "Our DFT code, r²SCAN single point with band energies (9 atoms, 135 k-points, bands at 4 k-points): 14 s on 4 vCPUs (Intel Xeon).", "Our DFT code, r²SCAN DFPT Γ-point phonons, permittivity and Born charges with their ground state (9 atoms, 120 k-points, further k-points of its own for the field's response): 1.8 min on 16 vCPUs (Intel Xeon).", "pydefect, finite-size charge corrections, 32 runs: 2 to 6 s each on 4 vCPUs, summing to 94 s.", "Its runs, timed or not, include those on the perfect crystal, and the semilocal search for the defect's structures."]}}